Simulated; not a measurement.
{"formula": "TlCuS2", "space_group": "I-42d", "property": "electric field gradients and quadrupole couplings", "method": {"name": "r²SCAN", "program": "dft", "known_error": "In our tests on 74 crystals, 83 quadrupole couplings of various elements lay typically 10% from the measured ones, and within 25% four times in five, though small ones can be far off."}, "notes": ["The gradients are for atoms at rest. Vzz is the tensor's principal value of largest size. A coupling is the size of eQVzz/h, for the isotope's tabulated quadrupole moment Q (Stone, IAEA, INDC(NDS)-0833, 2021).", "Spin–orbit coupling is left out, which can move the gradients at and beside Tl. In our tests it moved some heavy elements' by next to nothing, and Bi's in Bi₂Se₃ by over half.", "We haven't compared a gradient at Tl with measurement, so the known error doesn't cover it.", "The remaining notes are on the crystal's structure and ground state.", "r²SCAN puts Cu's and Ag's filled d levels too high, so such a compound's gap is typically 0.6 to 1.1 eV too narrow, and can close."], "caution": "Some of these results are doubtful; see the notes after them.", "values": {"sites": {"Tl": {"Vzz_1e21_V_per_m2": 3.33, "asymmetry": 0.0}, "Cu": {"Vzz_1e21_V_per_m2": 0.11, "asymmetry": 0.0, "Vzz_axis": "along c", "isotope": "63Cu", "quadrupole_coupling_size_MHz": 0.609, "highest_NQR_line_MHz": 0.304}, "S": {"Vzz_1e21_V_per_m2": -7.97, "asymmetry": 0.46, "isotope": "33S", "quadrupole_coupling_size_MHz": 13.4, "highest_NQR_line_MHz": 6.93}}}, "structure": {"cell": {"a": 5.626, "c": 11.261}, "sites": [["Tl", "4a", 0, 0, 0], ["Cu", "4b", 0, 0, 0.5], ["S", "8d", 0.2966, 0.25, 0.125]], "relaxed_in": "r²SCAN", "starting_structure": "a measured one from the Crystallography Open Database"}, "ground_state": {"method": "r²SCAN", "program": "dft", "energy_above_hull_meV_per_atom": 1, "magnetic_order": "none"}, "notes_on_the_results": {"notes": ["By Löwdin's projections, Cu's d orbitals hold 9.74 electrons, and dxy + dx²−y² − (dxz + dyz)/2 − dz² is +0.03, with z along the axis of Vzz. These counts move charge from anions to cations, so they compare only between sites with like neighbours, and to about 0.03 electron. A positive imbalance makes Vzz more positive, but uneven p orbitals, which aren't counted, often outweigh it.", "At Tl and S, a coarser mesh of k-points may change the gradient by up to a quarter, or by 0.04 × 10²¹ V/m² where it is small."]}, "run_times": {"this_property": ["r²SCAN single point with electric field gradients (8 atoms, 2,304 k-points): 16 s on 16 vCPUs (AMD EPYC).", "r²SCAN single point with electric field gradients (8 atoms, 1,024 k-points): 29 s on 4 vCPUs (AMD EPYC).", "r²SCAN single point (8 atoms, 600 k-points): 22 s on 4 vCPUs (AMD EPYC).", "Together these used 7.7 vCPU-minutes."]}}